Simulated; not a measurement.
{"formula": "Cs4Cu3F10", "space_group": "C2", "property": "dielectric response", "method": {"name": "r²SCAN finite displacements for the vibrations and the Born charges, by forces and Berry phases, and HSE06 perturbation theory for the electronic permittivity, at 0 K, in its magnetic order and averaged over that order's domains", "program": "dft", "known_error": "In our tests of this method on magnetic insulators in which HSE06 gave a value, most of them with a U, the electronic permittivity was typically 5% from the measured one (12 crystals, whose mean errors reached 10%), and the static one typically 7% (15, many measured at room temperature, whose mean errors reached 21%)."}, "notes": ["Perturbation theory here doesn't take r²SCAN with spin, so the electronic permittivity is HSE06's, on the same structure.", "The indices and the reflectance, at normal incidence, hold well below the gap and above the vibrations, and the polarisability is by Clausius and Mossotti's relation. A single permittivity is a mean over directions, and the single index and the reflectance follow from the mean electronic permittivity. The principal indices are listed lowest first, and the birefringence is their spread.", "Tensors have x along a and y in the plane of a and b, and a Born tensor is that of the atom at its site's listed position, with a row for each direction of the field. An element's sites are numbered in the structure's order.", "The listed frequencies are harmonic, at Γ and transverse, with each degenerate set given once. Stability away from Γ wasn't calculated.", "The static permittivity is for a cell that keeps its shape, so it leaves out any part from a piezoelectric strain.", "The remaining notes are on the crystal's structure and ground state.", "r²SCAN can choose the wrong magnetic order, or give one to a crystal that really has none."], "caution": "Some of these results are doubtful; see the notes after them.", "structure": {"cell": {"a": 14.046, "b": 6.253, "c": 7.945, "beta": 116.68}, "sites": [["Cs", "4c", 0.0363, 0, 0.2893], ["Cs", "4c", 0.1874, 0.5049, 0.7834], ["Cu", "2a", 0, 0.4775, 0], ["Cu", "4c", 0.1956, 0.5057, 0.312], ["F", "4c", 0.0637, 0.4999, 0.3282], ["F", "4c", 0.1059, 0.2668, 0.047], ["F", "4c", 0.1129, 0.6893, 0.0776], ["F", "4c", 0.1815, 0.0107, 0.7247], ["F", "4c", 0.2491, 0.7821, 0.5043]], "relaxed_in": "r²SCAN", "starting_structure": "a measured one from the Crystallography Open Database"}, "values": {"static_permittivity": 6.98, "electronic_permittivity": 2.32, "ionic_permittivity": 4.65, "refractive_index": 1.52, "principal_refractive_indices": [1.512, 1.521, 1.539], "birefringence": 0.027, "reflectance_below_the_gap": 0.043, "electronic_polarisability_Å3_per_formula_unit": 22.8, "static_permittivity_tensor": [[5.94, 0, 0.6], [0, 6.52, 0], [0.6, 0, 8.47]], "electronic_permittivity_tensor": [[2.35, 0, 0.03], [0, 2.31, 0], [0.03, 0, 2.3]], "born_charges_e": [{"site": "Cs1", "mean": 1.36, "tensor": [[1.34, -0.03, 0.13], [-0.01, 1.44, -0.06], [0.1, -0.07, 1.3]]}, {"site": "Cs2", "mean": 1.37, "tensor": [[1.4, 0.04, -0.17], [0.06, 1.37, -0.01], [-0.16, 0.02, 1.34]]}, {"site": "Cu1", "mean": 1.95, "tensor": [[1.96, 0, 0.47], [0, 1.85, 0], [0.61, 0, 2.04]]}, {"site": "Cu2", "mean": 1.94, "tensor": [[2.08, -0.03, 0.17], [0, 1.75, -0.22], [0.16, -0.21, 1.97]]}, {"site": "F1", "mean": -1.13, "tensor": [[-1.37, 0, -0.01], [0.12, -0.91, -0.06], [-0.21, -0.05, -1.13]]}, {"site": "F2", "mean": -1.17, "tensor": [[-1.11, 0.2, -0.12], [0.19, -1.17, -0.06], [-0.11, -0.09, -1.21]]}, {"site": "F3", "mean": -1.18, "tensor": [[-1.0, -0.15, -0.22], [-0.18, -1.16, 0.03], [-0.27, 0.09, -1.39]]}, {"site": "F4", "mean": -1.12, "tensor": [[-1.52, 0.02, 0.05], [0.17, -0.93, 0.01], [0.23, 0.01, -0.91]]}, {"site": "F5", "mean": -1.04, "tensor": [[-0.8, 0.01, -0.07], [-0.01, -1.31, -0.35], [-0.06, 0.01, -1.0]]}], "infrared_active_frequencies_cm-1": [47, 49, 54, 57, 65, 65, 68, 70, 77, 79, 92, 92, 97, 99, 104, 116, 120, 126, 129, 136, 142, 153, 155, 159, 163, 170, 188, 202, 218, 219, 228, 237, 239, 249, 254, 261, 269, 283, 313, 371, 400, 410, 424, 453, 460, 461, 476, 480], "permittivity_that_each_adds": [0.3, 0.0, 0.25, 0.01, 0.07, 0.08, 0.14, 0.1, 0.02, 0.33, 0.66, 0.36, 0.23, 0.27, 0.03, 0.0, 0.0, 0.01, 0.03, 0.03, 0.03, 0.0, 0.02, 0.03, 0.04, 0.45, 0.05, 0.14, 0.09, 0.14, 0.0, 0.18, 0.02, 0.07, 0.03, 0.02, 0.05, 0.0, 0.0, 0.06, 0.04, 0.03, 0.03, 0.01, 0.15, 0.03, 0.0, 0.03], "other_optical_frequencies_cm-1": [], "highest_polar_longitudinal_frequency_cm-1": 519}, "ground_state": {"method": "r²SCAN", "program": "dft", "energy_above_hull_meV_per_atom": 3, "magnetic_order": "ferromagnetic", "kind_of_order_is_decided_in_this_method": false}, "notes_on_the_results": {"notes": ["Of the 4.65 that the ions add to the mean permittivity, 0.66 comes from the vibration at 92 cm⁻¹ (kinetic energy 48% Cs, 27% F and 25% Cu) and 0.45 from that at 170 cm⁻¹ (64% F and 34% Cu). The lowest vibration that adds 0.1 or more is at 47 cm⁻¹ (91% Cs), and adds 0.30. The polar vibrations' mean frequency, weighted by what each adds and taken over inverse squares, is 90 cm⁻¹.", "The lowest optical vibration's kinetic energy is 91% Cs, and the highest one's 73% F and 27% Cu.", "Where the gap without exact exchange is narrow or closed, as it is here, HSE06's electronic permittivity can be far off.", "For comparison, the crystal was relaxed again and calculated wholly in PBEsol, with a U of 7 eV on Cu. Its volume there is 1.6% smaller. Its gap on the k-mesh is then 3.12 eV. That gives a mean electronic permittivity of 2.56 and a static one of 8.36, with the lowest vibration at 43 cm⁻¹. That relaxation, and any run in PBEsol with phonons or Berry phases, count in this record's times, but not in its values.", "The remaining notes are on the crystal's structure and ground state.", "The crystal's relaxation began in space group P-1 with 17 atoms in the primitive cell, and didn't keep that symmetry.", "The magnetic order is undecided, since an order that lay near or below parallel spins in rougher runs has no final run on this structure.", "Without a U, the gap in r²SCAN of a compound with moments on an open d shell can be several times too narrow."]}, "run_times": {"this_property": ["r²SCAN finite-difference Γ-point phonons with their ground state (17 atoms, 80 k-points, spin-polarised): 19 min on 16 vCPUs (AMD EPYC).", "r²SCAN single point with Berry-phase polarisation, 103 runs (17 atoms, 150 k-points, spin-polarised): 26 to 74 s each on 16 vCPUs, summing to 71 min.", "HSE06 single point (17 atoms, 36 k-points, spin-polarised): 81 s on 16 vCPUs (AMD EPYC).", "HSE06 DFPT permittivity and Born charges with their ground state (17 atoms, 36 k-points, further k-points of its own for the field's response, spin-polarised): 8.6 min on 32 vCPUs (AMD EPYC).", "PBEsol+U single point, 4 runs (17 atoms, spin-polarised): from 22 s (3×3×3 k-mesh, light settings) to 29 s (36 k-points) on 4 vCPUs (AMD EPYC), summing to 1.7 min.", "PBEsol+U search for the lowest filling of the orbitals, 2 runs (17 atoms, 8 k-points, spin-polarised, light settings): 13 to 20 s each on 4 vCPUs (AMD EPYC).", "PBEsol+U relaxation, 2 runs (17 atoms, spin-polarised): 31 s (36 k-points, 8 steps) and 43 s (144 k-points, 2 steps) on 16 vCPUs (AMD EPYC).", "PBEsol+U single point with band energies, 2 runs (17 atoms, 144 k-points, spin-polarised): 39 s (bands at 14 k-points) and 51 s (bands at 100 k-points) on 16 vCPUs (AMD EPYC).", "PBEsol+U DFPT Γ-point phonons, permittivity and Born charges with their ground state (17 atoms, 36 k-points, spin-polarised): 38 min on 16 vCPUs (AMD EPYC).", "Together these used 40 vCPU-hours."]}}